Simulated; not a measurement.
{"formula": "TlDyTe2", "space_group": "R-3m", "property": "phonon spectrum", "method": {"name": "harmonic phonons by finite displacements in r²SCAN+rVV10", "program": "Our DFT code for the forces and phonopy 4.13 for the interpolation, with our own scripts for the force constants and sums", "known_error": "In our tests of r²SCAN on insulators without moments, the highest optical frequency at Γ, without any longitudinal shift, was typically 1.3% from the measured one (91 crystals) and the entropy at 298 K 1.2% (62), with nine in ten within about 6 and 4%, but one soft polar mode was 30% too low."}, "notes": ["The force constants are from frozen waves at 4 distinct wavevectors, on a superlattice that is at least 8 Å across.", "The LO–TO splitting is from Born charges and ε∞ found by perturbation theory in our DFT code with r²SCAN.", "The optical frequencies at Γ are without the shift of the longitudinal modes.", "On a superlattice under 10 Å across the displacements may be off by 5% or more, since it has few of the long waves on which they rest.", "The sums over the modes are given whether or not the crystal survives to each temperature, and leave out anharmonicity and thermal expansion.", "The sums also lack the part of the 4f electrons that are held in the core.", "An instability between the calculated wavevectors could be missed, as could a weak one to a uniform strain.", "The Debye temperature is that of a Debye spectrum with the same mean frequency, and can lie far from the usual one, which rests on the sound waves.", "The dispersion's lines are in the reciprocal axes of the conventional cell, and run from Γ up to the wave that doubles the primitive cell. A point with * is interpolated, which is least sure for the lowest branches, and can make a real mode imaginary. At ζ = 0 the longitudinal modes have their shift for that direction. On a superlattice under 10 Å across, a low mode with * can be off by half or more, as one was in our test of HfVGe.", "Wavevectors q are in the reciprocal axes of the conventional cell.", "The vibrations are calculated without spin–orbit coupling, which can shift them with such heavy atoms.", "Our tests of these vibrations against measurement had no crystal with a partly filled 4f shell in the core.", "The remaining notes are on the crystal's structure and ground state.", "Dy is calculated as trivalent, with its 4f electrons held in the core, so their moment and levels are left out. Its PAW file is pslibrary's, regenerated with an added f projector that was set by agreement with VASP.", "Without spin–orbit coupling, a narrow gap in r²SCAN+rVV10 of a compound of Sb, Te, Hg or Tl can be too wide as well as too narrow.", "With spin–orbit coupling a gap in r²SCAN+rVV10 is usually too narrow, so it needn't be nearer the real one than the gap without.", "The ground state's values with spin–orbit coupling are our DFT code's without it, plus the changes that VASP finds in r²SCAN, since our DFT code can't add it with our PAW files that hold 4f electrons in the core."], "caution": "The crystal's structure or ground state is in some doubt; see the notes after the results.", "structure": {"cell": {"a": 4.399, "c": 24.271}, "sites": [["Tl", "3a", 0, 0, 0], ["Dy", "3b", 0, 0, 0.5], ["Te", "6c", 0, 0, 0.2384]], "relaxed_in": "r²SCAN+rVV10", "starting_structure": "a calculated one from the Materials Project"}, "values": {"has_imaginary_modes": false, "highest_frequency_cm-1": 161, "optical_frequencies_at_gamma_cm-1": [44, 44, 63, 97, 97, 107, 107, 120, 143], "highest_longitudinal_frequency_at_gamma_cm-1": 161, "frequencies_at_zone_boundary_cm-1": {"q = (0, 1/2, 1)": [32, 32, 40, 60, 60, 87, 97, 103, 106, 116, 120, 130], "q = (0, 0, 3/2)": [34, 34, 34, 34, 49, 62, 95, 95, 108, 108, 125, 160], "q = (1/2, 0, 1/2)": [37, 40, 49, 57, 58, 83, 92, 94, 108, 119, 119, 140]}, "dispersion_cm-1": {"(ζ, 0, 0)": {"ζ = 0": [0, 0, 0, 44, 47, 63, 97, 97, 107, 120, 143, 150], "ζ = 3/8*": [36, 40, 43, 57, 57, 81, 92, 100, 109, 116, 119, 142], "ζ = 3/4*": [28, 33, 43, 51, 59, 72, 92, 108, 109, 116, 129, 135], "ζ = 9/8*": [29, 34, 41, 43, 47, 63, 93, 99, 109, 116, 127, 152], "ζ = 3/2": [32, 32, 40, 60, 60, 87, 97, 103, 106, 116, 120, 130]}, "(ζ, ζ, 0)": {"ζ = 0": [0, 0, 0, 44, 47, 63, 97, 97, 107, 120, 143, 150], "ζ = 1/6*": [32, 39, 41, 56, 60, 70, 94, 95, 113, 115, 128, 140], "ζ = 1/4*": [37, 39, 40, 55, 72, 80, 94, 94, 114, 117, 125, 129], "ζ = 1/3*": [38, 41, 41, 53, 81, 81, 96, 96, 106, 117, 124, 124], "ζ = 1/2": [32, 32, 40, 60, 60, 87, 97, 103, 106, 116, 120, 130]}, "(0, 0, ζ)": {"ζ = 0": [0, 0, 0, 44, 44, 86, 97, 97, 107, 107, 120, 161], "ζ = 3/8*": [10, 10, 14, 44, 44, 83, 97, 97, 107, 107, 121, 161], "ζ = 3/4*": [20, 20, 28, 42, 42, 77, 96, 96, 107, 107, 123, 161], "ζ = 9/8*": [28, 28, 39, 39, 41, 68, 95, 95, 108, 108, 124, 160], "ζ = 3/2": [34, 34, 34, 34, 49, 62, 95, 95, 108, 108, 125, 160]}}, "density_of_states": {"bin_width_cm-1": 10, "percent_of_modes": [0, 0, 2, 14, 11, 9, 6, 3, 4, 15, 5, 16, 6, 5, 2, 0, 0]}, "mean_frequency_cm-1": 82, "mean_frequency_by_element_cm-1": {"Tl": 44, "Dy": 93, "Te": 96}, "debye_temperature_of_the_mean_frequency_K": 157, "widest_gap_cm-1": 0, "zero_point_energy_meV_per_atom": 15.2, "vibrational_free_energy_meV_per_atom": {"50 K": 13, "100 K": 3, "200 K": -32, "298 K": -79, "600 K": -269, "1000 K": -580}, "vibrational_entropy_J_per_K_mol_atoms": {"50 K": 11.7, "100 K": 25.1, "200 K": 41.2, "298 K": 51.0, "600 K": 68.3, "1000 K": 81.0}, "isochoric_heat_capacity_J_per_K_mol_atoms": {"50 K": 15.9, "100 K": 21.9, "200 K": 24.1, "298 K": 24.6, "600 K": 24.8, "1000 K": 24.9}, "isochoric_specific_heat_at_298_K_J_per_g_K": 0.158, "mean_on_site_force_constant_N_per_m": {"Tl": 25, "Dy": 95, "Te": 74}, "rms_displacement_along_one_axis_at_298_K_Å": {"Tl": 0.15, "Dy": 0.1, "Te": 0.101}, "rms_displacement_along_one_axis_at_0_K_Å": {"Tl": 0.045, "Dy": 0.037, "Te": 0.04}, "rms_displacement_by_axis_at_298_K_Å": {"Tl": {"c": 0.145, "perpendicular to c": 0.153}, "Dy": {"c": 0.111, "perpendicular to c": 0.094}, "Te": {"c": 0.105, "perpendicular to c": 0.099}}}, "ground_state": {"method": "r²SCAN+rVV10", "program": "our DFT code", "energy_above_hull_meV_per_atom": 0, "magnetic_order_without_4f_moments": "none"}, "notes_on_the_results": {"notes": ["The zone's boundary is listed only where a wave doubles the cell. The softest mode there has 80% of its kinetic energy on Tl and 13% on Te, and moves the atoms mostly perpendicular to c. Tl moves furthest.", "The spectrum has no gap wider than 6 cm⁻¹.", "The remaining notes are on the crystal's structure and ground state.", "The ground state's band edges weren't searched for again with spin–orbit coupling, so its gap with that may be too wide."]}, "run_times": {"this_property": ["Our DFT code, r²SCAN+rVV10 single point, 7 runs (4 atoms, 400 k-points): 9 to 48 s each on 4 vCPUs (AMD EPYC), summing to 4.3 min.", "Our DFT code, r²SCAN+rVV10 single point, 12 runs (8 atoms, 200 k-points): 19 to 31 s each on 16 vCPUs (AMD EPYC), summing to 4.5 min.", "Our DFT code, r²SCAN DFPT permittivity and Born charges with their ground state (4 atoms, 108 k-points, 864-point k-mesh for the field's response in a reduced basis, 1,176-point k-mesh for the sum of the electric susceptibility): 4.0 min on 4 vCPUs (AMD EPYC).", "phonopy, phonon spectrum and thermal properties from given force constants (4 atoms): 2 s on 4 vCPUs (AMD EPYC).", "phonopy, phonon density of states from given force constants (4 atoms): 2 s on 4 vCPUs (AMD EPYC).", "phonopy, phonon dispersion from given force constants (4 atoms): 2 s on 4 vCPUs (AMD EPYC).", "Together these used 1.8 vCPU-hours."]}}